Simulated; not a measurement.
{"defect": "C in place of Si", "place": "2.1 Å into the Si₀.₇₅Ge₀.₂₅ from interface 1, the (001) interface of Si₀.₇₅Ge₀.₂₅ under Si", "stack": "Si₀.₇₅Ge₀.₂₅ on Si(001)", "series": ["an impurity on one Si site of Si₀.₇₅Ge₀.₂₅ (at atom Si102) in a stack of Si₀.₇₅Ge₀.₂₅ on Si(001), by its element"], "model": "The clean cell has 240 atoms and is 12.2 × 12.2 Å in the plane. It repeats 17 Å of Si₀.₇₅Ge₀.₂₅ and 16 Å of Si, with no vacuum. The cell is a coherent (001) superlattice of 17 Å of Si₀.₇₅Ge₀.₂₅ and 16 Å of Si, with Si's r²SCAN lattice constant in the plane (a = 5.444 Å). The Si₀.₇₅Ge₀.₂₅ is compressed by 0.9%. The alloy is quasi-random, with nearly its mean composition in each plane, and its band edges are those of a small cell that was chosen to match larger random ones'. It was built from the ideal lattices, and r²SCAN relaxed its atoms and, with the alloy ordered, its period.", "method": "Plane-wave PAW DFT in our DFT code, with waves that fade out about a cutoff of 510 eV and end at 561, the one k-point (¼, ¼, ¼) and 0.01 eV of Gaussian smearing. The meta-GGA r²SCAN and the screened hybrid HSE06 each relaxed all the atoms, at a fixed lattice. The learned potential PET-MAD, which knows no charge, relaxed 46 starts near this site and proposed 12 forms. Rough neutral single points, and then the relaxed states' orbitals, suggested which charges could be stable with the Fermi level between about -0.2 and 1.1 eV on HSE06's scale below. No charge past ±4 was tried, nor past ±2 in a cell that differs from the clean one only by an O atom or an added H. r²SCAN relaxed the likeliest forms, and some that were built by rule, with the charge 0, −1 or −2. In each charge that it held, it also relaxed any new form among the lowest two that another learned potential found from those forms and 32 or more distortions. That search had two rounds, whose starts and forms are counted together, repeats included. The second had more and other distortions, and handed up to twice as many forms to r²SCAN. HSE06 relaxed the lowest of them and further starts, with the charge 0. Each charge's lowest state was then solved again, in every functional, with a free spin and a search for lower electronic states. A charge counts only if it stays at the defect. Its periodic images are removed by this study's own solution of Komsa and Pasquarello's model, with a Gaussian charge and a fitted dipole between layers of calculated permittivity, lined up at the far atoms. As a check, HSE06 relaxed each state again in a cell of twice the area, without that search. A layer's band edges are calculated apart, in the same functional on a k-mesh, and lined up by the potential at its inner atoms. They are the bulk material's, and lack a thin layer's confinement, though a monolayer's are those of the lone sheet. A crystal's have r²SCAN's shift from spin–orbit coupling, which nothing else has, and a glass's lie in the tails of its bands. No energy has vibrations or temperature.", "known_errors": "Against 10 measured levels of dangling bonds at Si and SiC under SiO₂, HSE06 was 0.58 eV off on average (28% of the gap). That failed our check, as it did no better between like cases than predicting no change. On Si its +1/0 levels were on average 0.31 eV too low (28%), and its 0/−1 levels 0.13 eV too high (12%). On SiC those of a C adatom over a second-layer C, which may not be the measured centre, were 2.01 eV too high (62%). Against 46 measured levels of main-group defects in bulk crystals, placed in the middle of such stacks' channels, HSE06 gave a value for 43, and was 0.13 eV off on average (7% of the gap). That missed our marks, but beat predicting no change between like cases. Against 24 measured levels of transition metals placed likewise, HSE06 was 0.18 eV off on average (13% of the gap). That passed our check. Against 7 measured valence offsets of heterojunctions, HSE06 was 0.12 eV off on average (23% of their size). That missed our marks, but beat predicting no change between like cases. HSE06's isotropic hyperfine couplings were a median of 22% from 9 measured ones. That missed our marks, but beat predicting no change between like cases. This stack's HSE06 barrier for holes from Si₀.₇₅Ge₀.₂₅ into Si, as a mean over its interfaces, is 0.04 eV (21%) over the median of 4 laboratories' measurements. A 4×4 k-mesh moved r²SCAN's formation energies of seven defects by up to 0.03 eV (about 1%) in a stack on Si that is 12 Å wide, and a Si vacancy's by 0.18 eV (about 5%) in one of 11 Å. The search for forms had one round unless the method says two, and it can miss a lower one, above all in a glass. After one round, a harder search put some charge over 0.1 eV lower in r²SCAN in 18 of 70 random defects, by 0.55 eV on average (19% of those formation energies) and up to 1.3. After two, a third round did so in 8 of 50 others, by 0.47 eV on average (23% of those formation energies) and up to 1.0. A state with fewer than two unpaired electrons had our DFT code's light search for lower electronic states, and its standard one lowered none of 180 such states. In 139 defects, VASP's r²SCAN levels on the same structures differed by 0.02 eV on average (0.8% of the first layer's HSE06 gap).", "notes": ["Other charges were tried only in r²SCAN, which gave none that HSE06 took up. This cell can't show a shallow level."], "conventions": "Edges, levels and orbitals count from each functional's own valence edge of Si₀.₇₅Ge₀.₂₅, where that layer comes nearest to the defect. A formation energy has the Fermi level there, and exchanges atoms with graphite and Si. A solid element has its r²SCAN structure, a dense k-mesh, and no spin unless it's Cr, Mn, Fe, Co or Ni. Atoms keep their numbers in the clean stack. The near atoms' places count from the defect's centre, with z across the layers. Each is at its periodic image nearest that, so a bond may cross the cell's edge. An IAO charge is an atom's charge in our DFT code's intrinsic atomic orbitals.", "the_site_in_the_clean_stack_in_HSE06": {"atoms": [{"atom": "Si102", "bonds_angstrom": ["Si 2.354", "Si 2.360", "Si 2.360", "Si 2.360"], "bond_angles_degrees": [107.9, 108.9, 109.3, 110.1, 110.3, 110.4], "iao_charge": 0.0}]}, "band_edges_eV": {"HSE06": {"Si₀.₇₅Ge₀.₂₅": {"valence": 0.0, "conduction": 0.91}, "Si": {"valence": -0.26, "conduction": 0.86}}, "HISS": {"Si₀.₇₅Ge₀.₂₅": {"valence": 0.0, "conduction": 1.17}, "Si": {"valence": -0.28, "conduction": 1.12}}, "TASK": {"Si₀.₇₅Ge₀.₂₅": {"valence": 0.0, "conduction": 0.83}, "Si": {"valence": -0.25, "conduction": 0.76}}, "r²SCAN": {"Si₀.₇₅Ge₀.₂₅": {"valence": 0.0, "conduction": 0.57}, "Si": {"valence": -0.24, "conduction": 0.52}}, "G₀W₀ from HSE06, in the bulk crystal, on HSE06's scale, with no like correction to the defect's levels": {"known_error": "G₀W₀'s edges aren't shown to be better than the hybrids'. It has no vertex terms or vibrations, its gap of Si is 1.41 eV, or 26% over the 1.12 measured at room temperature, and a start from r²SCAN made seven crystals' gaps 6 to 15% narrower.", "Si₀.₇₅Ge₀.₂₅": {"valence": -0.55, "conduction": 0.62}, "Si": {"valence": -0.81, "conduction": 0.6}}}, "lowest held charges as the Fermi level rises through the gap of Si₀.₇₅Ge₀.₂₅": {"HSE06": ["0"], "HISS": ["0"], "TASK": ["0"], "r²SCAN": ["0"]}, "charge_states": [{"charge": "0", "formation_energy_eV": {"HSE06": 1.56, "HISS": 1.82, "r²SCAN": 1.47}, "in_HSE06": {"net_spin_moment_mu_B": 0, "atoms": [{"atom": "C241", "bonds_angstrom": {"Si117": 2.002, "Si97": 2.007, "Si92": 2.008, "Si112": 2.01}, "bond_angles_degrees": [108.2, 109.1, 109.4, 109.8, 110.1, 110.1], "iao_charge": -0.81}], "new_bonds_angstrom": {"Si92–C241": 2.01, "Si97–C241": 2.01, "Si112–C241": 2.01, "Si117–C241": 2.0}, "largest_move_of_a_host_atom_angstrom": {"within 5 Å": 0.36, "beyond": 0.09}, "included_correction_for_periodic_images_eV": 0.0, "near_atoms_angstrom": {"C241": [0.0, 0.0, 0.0], "Si117": [0.52, -1.53, 1.18], "Si97": [1.56, 0.5, -1.16], "Si92": [-1.55, -0.52, -1.17], "Si112": [-0.52, 1.55, 1.17], "Si109": [-3.51, -1.21, 0.0], "Si82": [1.19, 2.33, -2.65], "Si110": [-1.23, 3.52, 0.01], "Si107": [3.53, 1.21, 0.01], "Ge106": [1.2, -3.54, -0.01], "Si127": [2.37, -1.16, 2.66], "Si122": [1.19, 2.38, 2.65], "Si90": [-2.39, 1.16, -2.65], "Si121": [-1.16, -2.36, 2.68], "Si130": [-2.34, 1.18, 2.69], "Si81": [-1.18, -2.36, -2.68], "Si87": [2.36, -1.19, -2.69]}}, "change of HSE06's formation energy in a cell of twice the area, eV": 0.0}], "charges_tried_and_not_held": {"r²SCAN": {"−1": "an electron lay in the stack's own empty states, wholly or in part", "−2": "an electron lay in the stack's own empty states, wholly or in part"}}, "agreement_of_the_functionals": {"formation_energies_of_one_sign": "1 of 1"}, "run_times": ["r²SCAN relaxation in our DFT code (240 atoms): 38 s on 16 vCPUs (AMD EPYC).", "search of the defect's forms with the learned potential PET-MAD, 2 runs (240 atoms): 180 to 213 s each on 16 vCPUs (AMD EPYC).", "r²SCAN single point with a search for lower states in our DFT code (240 atoms): 121 s on 16 vCPUs (AMD EPYC).", "r²SCAN rough single points on the proposed forms in our DFT code, 2 runs (240 atoms): 81 to 122 s each on 16 vCPUs (AMD EPYC 9755, Intel Xeon 6975P-C).", "r²SCAN relaxation in our DFT code, 11 runs (240 atoms): 10 to 19 s each on one H100.", "relaxations with a learned potential, and not DFT, 2 runs (240 atoms): 8 s each on one shared H100.", "r²SCAN single point with a search for lower states in our DFT code (240 atoms): 11 s on one H100.", "HSE06 relaxation in our DFT code, 2 runs (240 to 480 atoms): 15 to 34 s each on one H200.", "HSE06 single point with a search for lower states in our DFT code (240 atoms): 36 s on one H200.", "HSE06 relaxation in our DFT code, 2 runs (240 to 480 atoms): 14 to 32 s each on one H100.", "HSE06 single point with a search for lower states in our DFT code (240 atoms): 40 s on one H100.", "HISS single point with a search for lower states in our DFT code (240 atoms): 81 s on one H100.", "HISS single point with a search for lower states in our DFT code (240 atoms): 59 s on one H200.", "TASK single point with a search for lower states in our DFT code (240 atoms): 12 s on one H100.", "TASK single point with a search for lower states in our DFT code (240 atoms): 140 s on 16 vCPUs (AMD EPYC)."]}